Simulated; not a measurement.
{"formula": "BaGe6N8", "space_group": "Imm2", "property": "Seebeck coefficient against doping and temperature", "of": {"carriers": "electrons"}, "method": {"name": "Boltzmann equation at a constant relaxation time, on HSE06's bands with spin–orbit coupling, as our own script fitted them to its levels and r²SCAN's", "program": "The DFT code and BoltzTraP2 26.3.1", "known_error": "In our only tests with gaps over 1 eV in r²SCAN, on three oxides and TiCoSb, whose gaps reach 2.2 eV, it fell short of all 14 measured coefficients, typically by a third."}, "notes": ["BoltzTraP2 interpolated the bands from 203 k-points that symmetry leaves distinct, and misses further points near the edges by about 2 meV.", "Each mass is that of one parabolic band with as many electrons and the same conductivity or Seebeck coefficient.", "The values without an axis are for grains of all orientations side by side.", "While one sign of carrier conducts, the coefficient depends on how the relaxation time changes with energy, and not on its length. The second set of values has scattering in proportion to the density of states, which in doped crystals missed measurements by more, nearly always falling short, and sometimes had the wrong sign.", "The highest power factor is sought among the dopings of 10¹⁷ to 10²¹ per cm³ that give the coefficient the carriers' own sign, and leave the Fermi level within 0.5 eV of the gap.", "Doping only moves the Fermi level in the static crystal's bands, which is crude at 10²¹ per cm³. Phonon drag and polarons are left out, and whether the crystal can be so doped or so heated isn't calculated.", "The remaining notes are on the crystal's structure and ground state.", "The gap in r²SCAN is typically 20 to 30% too narrow, by our tests."], "values": {"net_doping_per_cm3": [1e+18, 1e+19, 1e+20, 1e+21], "seebeck_coefficient_microvolt_per_K": {"300 K": [-527, -331, -153, -51], "600 K": [-630, -433, -243, -95], "900 K": [-691, -493, -299, -128]}, "seebeck_coefficient_with_scattering_by_density_of_states_microvolt_per_K": {"300 K": [-468, -273, -101, -10], "600 K": [-560, -362, -173, -34], "900 K": [-616, -419, -225, -63]}, "seebeck_coefficient_by_axis_microvolt_per_K": {"a": {"300 K": [-532, -336, -159, -63], "600 K": [-646, -448, -259, -107], "900 K": [-708, -510, -315, -138]}, "b": {"300 K": [-530, -333, -155, -36], "600 K": [-624, -426, -234, -78], "900 K": [-678, -480, -284, -111]}, "c": {"300 K": [-514, -318, -137, -41], "600 K": [-609, -411, -221, -90], "900 K": [-674, -477, -284, -126]}}, "conductivity_over_relaxation_time_1e18_per_ohm_m_s": {"300 K": [0.033, 0.33, 3.2, 25], "600 K": [0.029, 0.29, 2.8, 23], "900 K": [0.025, 0.25, 2.5, 20]}, "conductivity_over_relaxation_time_by_axis_1e18_per_ohm_m_s": {"a": {"300 K": [0.041, 0.41, 4.0, 39], "600 K": [0.039, 0.39, 3.8, 36], "900 K": [0.036, 0.36, 3.6, 32]}, "b": {"300 K": [0.035, 0.35, 3.4, 24], "600 K": [0.031, 0.31, 3.0, 21], "900 K": [0.025, 0.25, 2.4, 18]}, "c": {"300 K": [0.024, 0.24, 2.2, 12], "600 K": [0.018, 0.18, 1.7, 11], "900 K": [0.014, 0.14, 1.4, 10]}}, "fermi_level_above_the_conduction_band_bottom_eV": {"300 K": [-0.09, -0.03, 0.05, 0.22], "600 K": [-0.25, -0.13, 0.0, 0.2], "900 K": [-0.43, -0.25, -0.07, 0.17]}, "conductivity_mass_in_electron_masses": {"300 K": [0.84, 0.85, 0.88, 1.1], "600 K": [0.96, 0.96, 0.99, 1.2], "900 K": [1.1, 1.1, 1.1, 1.4]}, "seebeck_mass_in_electron_masses": {"300 K": [1.3, 1.3, 1.3, 1.7], "600 K": [1.4, 1.4, 1.5, 1.7], "900 K": [1.5, 1.5, 1.6, 1.6]}, "highest_power_factor_over_relaxation_time_1e10_W_per_m_K2_s": {"300 K": 7.6, "600 K": 22, "900 K": 35}, "doping_at_that_power_factor_per_cm3": {"300 K": 2e+20, "600 K": 5e+20, "900 K": 6e+20}, "seebeck_coefficient_at_that_power_factor_microvolt_per_K": {"300 K": -120, "600 K": -132, "900 K": -159}, "gap_of_these_bands_eV": 4.19}, "structure": {"cell": {"a": 8.325, "b": 9.773, "c": 5.105}, "sites": [["Ba", "2a", 0, 0, 0], ["Ge", "4d", 0, 0.3748, 0.4695], ["Ge", "8e", 0.2038, 0.3406, 0.9787], ["N", "4c", 0.2018, 0, 0.5572], ["N", "4d", 0, 0.3113, 0.1279], ["N", "8e", 0.185, 0.3061, 0.622]], "relaxed_in": "r²SCAN", "starting_structure": "a guess, made by putting other elements into another crystal's structure, and relaxing or resizing it with learned potentials"}, "ground_state": {"method": "r²SCAN", "program": "dft", "energy_above_hull_meV_per_atom": 0, "magnetic_order": "none"}, "notes_on_the_results": {"notes": ["The bands are r²SCAN's, corrected by a fit to HSE06's own levels at 52 k-points. Near the edges the fit misses a point that is left out of it by about 13 meV, on average.", "The bands have a gap of 4.19 eV, against a gap of 3.44 eV in r²SCAN with spin–orbit coupling.", "Within 0.3 eV of their bottom, the conduction bands have minima at a point near k = (0, 1, 0.24) (2 valleys) and at a point near k = (0, 0.33, 0) (2 valleys, 0.17 eV higher). Here k is in the reciprocal axes of the conventional cell. Valleys with a barrier of under 15 meV between them count as one."]}, "run_times": {"this_property": ["r²SCAN+SOC single point with band energies, 7 runs (15 atoms, 45 k-points): from 11 s (bands at 4 k-points) to 34 s (bands at 86 k-points) on 16 vCPUs (AMD EPYC), summing to 2.6 min.", "Gaussian-process model of a hybrid's correction to the bands, 4 runs: 2 to 3 s each on 4 vCPUs (AMD EPYC), summing to 9 s.", "HSE06+SOC single point with band energies, 3 runs (15 atoms, 24 k-points, light settings): from 2.6 min to 3.1 min (both of those: bands at 12 k-points) on 16 vCPUs (AMD EPYC), summing to 8.5 min.", "BoltzTraP2, band interpolation and Boltzmann transport (15 atoms, 18 bands, 203 irreducible k-points): 9 s on 4 vCPUs (AMD EPYC).", "BoltzTraP2, band interpolation and search for valleys (15 atoms, 18 bands, 203 irreducible k-points): 4 s on 4 vCPUs (AMD EPYC).", "Together these used 3.0 vCPU-hours."]}}